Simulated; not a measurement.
{"formula": "Sr2AgAuSb2", "space_group": "P-6m2", "property": "relaxed structure and formation energy", "method": {"name": "r²SCAN+rVV10", "program": "dft"}, "notes": ["A learned potential took the relaxation's first steps, and DFT finished it. No distortion of lower symmetry was looked for, except any that an order of spins or orbitals brings, so the crystal may be unstable against one.", "The values with spin–orbit coupling rest on a further run, with no atom moved. All the others leave it out.", "The hull is built from a list of measured and predicted phases of these elements, in the same method. Most of those were relaxed by a learned potential and then loosely by DFT, which in a few left the potential's cell as it was.", "In our tests the cohesive energies of 22 transition metals missed by 0.4 eV per atom on average, and a compound carries its elements' errors in proportion.", "A label such as Sb1 counts that element's sites, in the structure's order.", "The formation energy is relative to fcc Sr (ferromagnetic in r²SCAN+rVV10, unlike the real metal; the moments lower that metal by about 8 meV per Sr atom), fcc Ag, fcc Au and rhombohedral Sb.", "Our list of phases has no other structure of this formula, so none was compared."], "caution": "Some of these results are doubtful; see the notes after them.", "structure": {"cell": {"a": 4.728, "c": 8.628}, "sites": [["Sr", "2g", 0, 0, 0.251], ["Ag", "1c", "1/3", "2/3", 0], ["Au", "1f", "2/3", "1/3", 0.5], ["Sb", "1d", "1/3", "2/3", 0.5], ["Sb", "1e", "2/3", "1/3", 0]], "relaxed_in": "r²SCAN+rVV10", "before_relaxation": {"source": "a calculated one from the Open Quantum Materials Database", "space_group": "P-6m2", "cell": {"a": 4.78, "c": 8.676}, "sites": [["Sr", "2g", 0, 0, 0.2501], ["Ag", "1c", "1/3", "2/3", 0], ["Au", "1f", "2/3", "1/3", 0.5], ["Sb", "1d", "1/3", "2/3", 0.5], ["Sb", "1e", "2/3", "1/3", 0]]}}, "values": {"formation_energy_eV_per_atom": -0.935, "energy_above_hull_meV_per_atom": 1, "cohesive_energy_eV_per_atom": 3.68, "band_gap_eV": 0.0, "states_at_fermi_level_per_eV_per_atom": 0.014, "unenhanced_sommerfeld_coefficient_mJ_per_K2_per_mol_of_atoms": 0.03, "density_g_per_cm3": 7.19, "volume_Å3_per_atom": 27.85, "magnetic_order": "none", "formation_energy_with_spin_orbit_eV_per_atom": -0.936, "band_gap_with_spin_orbit_eV": 0.0, "states_at_fermi_level_with_spin_orbit_per_eV_per_atom": 0.012, "dimensions_of_bonding": 3, "is_polar": false, "nearest_neighbours_Å": {"Ag–Sb": 2.73, "Au–Sb": 2.73, "Sr–Au": 3.47}, "neighbours": {"Sr": "3 Au at 3.47 Å, 6 Sb (3 at 3.47 and 3 at 3.48 Å) and 3 Ag at 3.48 Å", "Ag": "3 Sb at 2.73 Å and 6 Sr at 3.48 Å", "Au": "3 Sb at 2.73 Å and 6 Sr at 3.47 Å", "Sb1": "3 Au at 2.73 Å and 6 Sr at 3.47 Å", "Sb2": "3 Ag at 2.73 Å and 6 Sr at 3.48 Å"}, "lowest_mixture_of_other_formulas": [{"formula": "SrAgSb", "space_group": "P6_3/mmc", "share_of_atoms": 0.5, "formation_energy_eV_per_atom": -0.87, "structure_is_by_analogy": true}, {"formula": "SrAuSb", "space_group": "P6_3/mmc", "share_of_atoms": 0.5, "formation_energy_eV_per_atom": -1.002}], "energy_above_that_mixture_meV_per_atom": 1}, "notes_on_the_results": {"notes": ["The states at the Fermi level are averaged over about 0.1 eV. The mesh of k-points doesn't resolve so few, so they and the Sommerfeld coefficient are only rough.", "No lower state came from starting with parallel spins.", "It has no gap, as the valence and conduction bands overlap, by at least 0.49 eV.", "With spin–orbit coupling it has no gap, as the valence and conduction bands overlap by at least 0.19 eV. Without it there is none, as they overlap by at least 0.49 eV. The two overlaps come from different k-points, so a change in them needn't all be the coupling's."], "on_the_method": {"known_error": "On compounds with a large volume per atom in our tests, it missed measured formation enthalpies by 0.06 eV per atom and volumes by 1.7% on average. Its competing phases and elements may have used any of our builds. Put on one zero, their energies agreed within 0.13 meV per atom in nine of ten, but about one magnetic run in fifty ended in another state."}}, "run_times": {"relaxation_and_ground_state": ["The learned potential PET-MAD, first guess at the structure, which DFT may not use (6 atoms): 13 s on 4 vCPUs (AMD EPYC).", "r²SCAN+rVV10 single point, 5 runs (6 atoms): from 8 s (256 k-points, light settings) to 20 s (726 k-points) on 4 vCPUs (AMD EPYC), summing to 66 s.", "r²SCAN+rVV10 relaxation (6 atoms, 320 k-points, 5 steps): 16 s on 4 vCPUs (AMD EPYC).", "r²SCAN+rVV10 single point with band energies, 2 runs (6 atoms, 405 k-points): 9 s (bands at 128 k-points) and 11 s (bands at 372 k-points) on 16 vCPUs (AMD EPYC).", "r²SCAN+rVV10 single point with band energies (6 atoms, 405 k-points, bands at 6 k-points): 15 s on 4 vCPUs (AMD EPYC).", "r²SCAN+rVV10 single point with density of states (6 atoms, 144 k-points, 1,152-point k-mesh for the density of states): 20 s on 4 vCPUs (AMD EPYC).", "r²SCAN+rVV10+SOC single point with density of states (6 atoms, 144 k-points, 1,152-point k-mesh for the density of states): 18 s on 16 vCPUs (AMD EPYC).", "r²SCAN+rVV10+SOC single point with band energies (6 atoms, 144 k-points, bands at 10 k-points): 9 s on 16 vCPUs (AMD EPYC).", "Together these used 21 vCPU-minutes."]}}